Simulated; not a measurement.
{"material": "amorphous Ge₂₉Te₇₁", "nominal_atomic_percent": {"Ge": 29.0, "Te": 71.0}, "how_its_cells_were_made": "A learned potential (a NEP) cooled 6 melts of about 100 atoms (starting temperature 1200 K) at 0.7 K/ps, under 0.3 GPa, and another, PET-MAD, annealed them. VASP, in r²SCAN+rVV10 without spin, then relaxed each glass's atoms and volume at 0 K. The melts were cooled under a load, which was chosen to bring six trial glasses near their measured densities. So fast a quench leaves more disorder than a real glass has, and the composition may really crystallise or unmix.", "cells": 6, "density": {"method": "The volume that VASP's r²SCAN+rVV10 gave after the learned potential's quench.", "known_error": "It was about 4% under the measured density in 32 chalcogenide glasses and films.", "g_per_cm3": 5.4}, "thermal_conductivity": {"method": "Calculated by the harmonic theory of Allen and Feldman, in r²SCAN+rVV10 without spin, by our plane-wave PAW DFT code. That relaxed each cell's atoms again at its volume, to 0.003 eV/Å, and found its force constants by perturbation theory, at 300 eV and Γ. They were interpolated to 4×4×4 wavevectors. The long-ranged forces of the Born charges are left out in every cell, where the filled and empty levels at that k-point, which may be a defect's, lie within 0.5 eV, and the levels there are smeared by 0.05 eV. A mode's diffusivity sums its couplings to the others by the heat flux, and we gave that sum's delta function a Gaussian's standard deviation of 0.27 to 0.29 meV, which is four spacings of the lower half of the modes. The modes have Bose–Einstein statistics, and the structure is frozen at every temperature. Anharmonicity, the long free paths of sound waves, any electrons' heat and a film's interfaces are left out. In cell 3, the few modes under 5 cm⁻¹ are counted as carrying no heat, since the interpolation doesn't give them reliably. We do that in any cell where they would carry over a tenth of it.", "known_error": "It usually reads low, and it failed its check on changes. For about 35 chalcogenide glasses and films at room temperature, it gave a median of about 0.75 of the measured value, and 0.6 to 1.15 for eight in ten. Most bulk selenides read about 0.7, as did Ge₂Sb₂Te₅, the best-measured film, while one laboratory's films and two Te-rich glasses mostly read high. It followed the changes among bulk Ge–Ga–Se glasses, but among like tellurides it did worse than assuming none. Other temperatures are unchecked, and many such glasses soften or crystallise below 600 K.", "numerical_tests": "In tests on about ten chalcogenide cells, another k-point moved the value at 300 K by up to 4%, and the recommended 500 eV by about 1% at most. Leaving out the Born charges' forces lowered it by 2 to 6%. VASP's force constants, with our own sum, gave 7% more in one cell. Twice the atoms moved GeSe₂'s by −1 ± 3%.", "cautions": ["Some of these results are doubtful; see the notes after them."], "at_300_k_w_per_m_k": 0.128, "its_standard_error_over_the_cells": 0.002, "by_cell_at_300_k_w_per_m_k": {"1": 0.136, "2": 0.128, "3": 0.123, "4": 0.126, "5": 0.125, "6": 0.132}, "thermal_diffusivity_at_300_k_mm2_per_s": 0.11, "by_temperature_w_per_m_k": {"100 K": 0.122, "150 K": 0.126, "200 K": 0.127, "250 K": 0.128, "300 K": 0.128, "400 K": 0.129, "500 K": 0.129, "600 K": 0.129}, "notes_on_the_results": {"cautions": ["In cell 3, some interpolated modes away from Γ are imaginary, and are left out.", "With the modes under 5 cm⁻¹ left in, halving or doubling the Gaussian changes the value at 300 K by 26% in cell 3. Without them its effect is untested."]}}, "minimum_thermal_conductivity": {"method": "Cahill and Pohl's formula, for comparison, with the speeds of sound from Voigt's averages of VASP's r²SCAN+rVV10 elastic constants. For those a learned potential proposed how the ions follow a strain.", "known_error": "It reads high. For about 35 chalcogenides, the value at 300 K was a median 1.3 times the measured one, and 1.1 to 2.1 for eight in ten. Such cells' Young's moduli average about 14% under the measured ones, so the speeds are probably a little low.", "longitudinal_and_transverse_speeds_km_per_s": [2.23, 1.22], "at_300_k_w_per_m_k": 0.24, "at_high_temperature_w_per_m_k": 0.25}, "thermodynamics": {"method": "Our harmonic sums over the same r²SCAN+rVV10 modes of our DFT code, at constant volume.", "known_error": "They weren't checked against measurements. They leave out anharmonicity, expansion, the glass transition and the configurational entropy.", "heat_capacity_j_per_g_k": {"100 K": 0.178, "150 K": 0.2, "200 K": 0.209, "250 K": 0.214, "300 K": 0.217, "400 K": 0.22, "500 K": 0.221, "600 K": 0.222}, "vibrational_entropy_at_300_k_j_per_k_and_mole_of_atoms": 47.7, "zero_point_energy_mev_per_atom": 20.0}, "vibrations": {"method": "Our sums over the same harmonic r²SCAN+rVV10 modes and Allen–Feldman diffusivities of our DFT code, with the cells pooled. A participation ratio is 1 where all atoms share a mode's energy equally.", "known_error": "They weren't checked against measurements. In four cells of various glasses, VASP's wavenumbers agreed within about 5 cm⁻¹ (root mean square). So small a cell describes the lowest band poorly, and overstates a localised mode's participation ratio.", "columns": ["per cent of the modes", "their mean diffusivity in mm²/s", "per cent of the conductivity at 300 K", "their mean participation ratio at Γ"], "by_wavenumber_per_cm": {"0 to 20": [3.4, 0.43, 13.9, 0.38], "20 to 40": [12.0, 0.257, 28.9, 0.45], "40 to 60": [16.1, 0.179, 26.9, 0.46], "60 to 80": [16.0, 0.123, 18.3, 0.44], "80 to 100": [9.5, 0.069, 6.0, 0.32], "100 to 120": [4.3, 0.024, 0.9, 0.13], "120 to 140": [7.0, 0.025, 1.6, 0.16], "140 to 160": [6.0, 0.017, 0.9, 0.11], "160 to 180": [5.3, 0.012, 0.6, 0.08], "180 to 200": [5.2, 0.008, 0.4, 0.06], "200 to 220": [6.9, 0.014, 0.8, 0.09], "220 to 240": [6.4, 0.013, 0.7, 0.08], "240 to 260": [1.6, 0.007, 0.1, 0.05], "260 to 280": [0.3, 0.001, 0.0, 0.02]}}, "run_times": ["r²SCAN+rVV10 relaxation, perturbation theory and Allen–Feldman sums in our DFT code, 6 runs (100 atoms): 2,877 to 4,326 s each on 16 vCPUs (AMD EPYC)."]}